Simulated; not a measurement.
{"material": "amorphous Ca₅₄Ti₂₁Zr₁₈Ni₇", "nominal_atomic_percent": {"Ca": 54.0, "Ni": 7.0, "Ti": 21.0, "Zr": 18.0}, "how_its_cells_were_made": "The learned potential PET-MAD-S 1.6 cooled 6 melts of about 100 atoms (starting temperature 1800 to 2200 K) at 20 to 24 K/ps, with its pressure corrected to DFT's, to 45% of their starting temperature, and then to 300 K in a few ps. VASP, in r²SCAN at one k-point, without spin, then relaxed each glass's atoms and volume at 0 K. So fast a quench leaves more disorder than a real glass has, and the composition may really crystallise or unmix.", "caution": "Some of these results are doubtful; see the notes after them.", "cell": "Number 4 of 6. One cell's values scatter about the glass's.", "atoms_in_the_cell": {"Ca": 54, "Ni": 7, "Ti": 21, "Zr": 18}, "structure": {"method": "A learned potential's quench, relaxed in r²SCAN by VASP.", "cubic_cell_side_angstrom": 14.62, "positions_angstrom": {"Ca": [[8.58, 2.73, 12.32], [1.7, 5.25, 14.31], [12.3, 6.74, 1.93], [1.17, 14.22, 3.28], [11.1, 3.84, 9.56], [4.98, 13.97, 2.43], [2.98, 2.91, 11.26], [2.93, 2.26, 1.55], [13.36, 8.35, 9.41], [5.43, 5.05, 13.58], [3.33, 8.89, 13.99], [7.67, 5.92, 10.2], [0.74, 1.28, 13.27], [6.16, 11.73, 14.25], [13.48, 12.21, 5.66], [8.41, 14.54, 1.35], [10.17, 9.87, 0.42], [14.03, 8.26, 5.66], [9.03, 5.76, 0.28], [0.05, 3.82, 3.1], [3.55, 10.53, 2.91], [10.9, 6.82, 11.99], [12.03, 1.02, 11.84], [10.58, 9.06, 4.25], [5.32, 0.96, 13.68], [11.34, 10.37, 11.37], [11.21, 10.53, 7.54], [9.38, 13.17, 12.5], [10.82, 12.48, 3.31], [6.69, 3.25, 1.94], [13.75, 12.35, 12.84], [5.64, 3.46, 9.3], [1.41, 7.56, 2.61], [4.03, 5.25, 3.2], [12.62, 0.04, 0.96], [14.54, 5.5, 11.13], [12.61, 3.95, 14.04], [12.53, 1.01, 4.75], [1.46, 10.27, 10.91], [2.37, 12.65, 14.54], [6.68, 14.51, 10.35], [5.15, 10.76, 10.79], [8.37, 6.24, 4.0], [11.54, 4.62, 5.18], [8.55, 9.37, 9.56], [3.83, 7.0, 10.71], [6.15, 8.02, 1.68], [7.34, 11.13, 3.36], [7.32, 8.45, 12.84], [10.36, 2.78, 2.3], [14.02, 8.41, 13.66], [3.2, 13.69, 11.13], [14.07, 10.76, 2.13], [10.48, 6.92, 7.64]], "Ni": [[2.49, 2.89, 4.57], [3.81, 12.71, 4.71], [12.74, 2.71, 7.21], [7.08, 1.23, 3.77], [12.26, 1.06, 8.79], [0.76, 9.94, 7.79], [8.18, 2.26, 8.95]], "Ti": [[0.11, 14.19, 10.27], [2.09, 0.93, 8.7], [8.9, 12.23, 6.19], [9.92, 0.76, 9.36], [3.1, 10.09, 8.13], [4.93, 10.66, 5.88], [7.21, 1.86, 6.65], [4.15, 12.64, 7.71], [8.31, 3.16, 4.81], [10.83, 14.03, 7.14], [1.72, 12.81, 8.47], [10.17, 2.07, 6.78], [3.42, 2.89, 7.07], [4.9, 0.68, 7.65], [14.1, 11.73, 8.84], [8.45, 4.14, 7.43], [4.24, 6.12, 7.46], [9.32, 12.69, 9.08], [8.05, 14.3, 7.58], [14.31, 14.52, 7.7], [7.3, 6.58, 7.01]], "Zr": [[6.73, 11.7, 7.97], [6.05, 13.57, 5.59], [1.98, 11.4, 5.92], [5.58, 8.66, 8.03], [12.03, 13.13, 9.53], [2.93, 8.4, 5.76], [1.63, 7.42, 8.12], [13.86, 5.05, 7.61], [1.88, 4.6, 8.64], [14.41, 2.43, 9.53], [0.58, 2.5, 6.39], [2.57, 14.57, 6.13], [5.54, 7.65, 5.18], [5.83, 4.29, 6.01], [4.76, 1.73, 4.75], [9.12, 0.29, 4.8], [2.0, 5.31, 5.8], [7.78, 9.39, 6.23]]}}, "density": {"method": "The volume that VASP's r²SCAN gave after the learned potential's quench.", "known_error": "Against 31 measured amorphous metals it was 3% high on average, and its root-mean-square error in a change was 9%.", "g_per_cm3": 2.78}, "resistivity": {"method": "Calculated by the Kubo–Greenwood formula, in r²SCAN without spin, by our plane-wave PAW DFT code, at 500 eV on a shifted 3×3×3 mesh. The formula's delta function is broadened to a half-width of 0.1 eV at 1/e of its height. The conductivity is averaged over the axes. The structure is VASP's relaxed one, with no thermal motion, so the temperature enters only by the Fermi function. Spin–orbit coupling, localisation beyond the cell, and a real sample's impurities, voids and surfaces are left out.", "known_error": "It narrowly missed our bar on 93 measured amorphous metals with under 40% of Mn, Fe and Co. It was about 10% low on average, and the root-mean-square error of the logarithm was 26% (32% among films), against 53% for one constant. By a split made afterwards, the 71 that are based on transition metals give 21% against 28%, with 83% of clearly different pairs in the right order, where our bar is 85%. All ten that measure over 300 µΩ cm came out at 0.4 to 0.7 of that. Only one of the 93 held nitrogen, and none was a boride or phosphide of an early transition metal.", "at_300_k_microohm_cm": 153.0, "at_other_broadenings_microohm_cm": {"0.05 eV": 155.0, "0.2 eV": 160.0, "0.4 eV": 180.0}, "notes_on_the_results": {"cautions": ["Among the checked alloys that were calculated at 100 to 200 µΩ cm, one constant did as well as this method (22%), so a small difference from another such alloy may not be real."]}}, "density_of_states": {"method": "Our sums over the same levels, in r²SCAN without spin, by our plane-wave PAW DFT code, each broadened by exp(−x²/s²) with s = 0.15 eV, and counting both spins.", "known_error": "It wasn't checked against measurements. A measured Sommerfeld coefficient is larger than the bare one, by the electrons' coupling to vibrations and spins.", "at_the_fermi_level_per_ev_and_atom": 1.1}, "notes_on_the_results": {"caution": ["Some or all of this alloy's cells have partly unmixed, into domains about as wide as a cell. So the values can depend on the cell's size, and needn't be a uniform glass's."]}, "run_times": ["r²SCAN ground state and Kubo–Greenwood sums in our DFT code (100 atoms): 978 s on 16 vCPUs (AMD EPYC)."]}